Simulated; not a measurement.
{"property": "core-level binding energies and their shifts (XPS)", "surface": "amorphous SiO₂ with 4.1 F per nm²", "species": "Hf(NEtMe)4 (tetrakis(ethylmethylamido)hafnium), adsorbed whole. Its Hf is bonded to 1 O of the surface; 1 of its N is bonded to 1 Si of the surface.", "structure_from": "r²SCAN+rVV10 in our DFT code relaxed it, after a search with a learned potential. It's the lowest structure found in which the adsorbate stays whole, and its reactions, which may lead lower, weren't searched for. In that functional it lies at -1.40 eV from the clean slab and the free adsorbate.", "series": ["Core levels after adsorption of compounds of Hf on amorphous SiO₂ with 4.1 F per nm², changing the ligands", "Core levels after adsorption of Hf(NEtMe)4 on amorphous SiO₂, changing how the surface is ended"], "slab": "The slab was cut from a glass that the learned potential PET-MAD-S 1.6 quenched from the melt, and that r²SCAN+rVV10 relaxed to zero stress. Its lower part is held, and the cut bonds there are capped with H or OH. That potential chose which silanols to condense, and annealed the top, and r²SCAN+rVV10 then chose among several forms. F took the place of every silanol's OH, and one Si bears two. Here its cell has 54 O, 29 Si, 38 H, 6 F, Hf, 12 C and 4 N in all, on 1.45 nm², which makes 0.69 of the added species per nm². This is one patch of 1.5 nm² of one glass, whose sites differ from each other and from other patches'. It has strained small rings, and hollows about 5 Å deep. Its highest filled level lies at its back. The clean face is metastable, as a rearranged form of a slab of 95 atoms lies about 1.6 eV lower in r²SCAN+rVV10.", "definition": "A binding energy is the energy that takes one electron out of that atom's core shell, with the other electrons relaxed and the nuclei held, as in the main line of an X-ray photoelectron spectrum (XPS). It counts from the clean face's vacuum level, with the substrate's own lines held where they are on the clean face, as spectra are aligned in practice. A measured spectrum counts from the sample's Fermi level, and so lies several eV lower, so it's the distances between the lines here, the substrate's included, that compare with one. A shift is this line less the other, so that a positive one is a higher binding energy. Its initial-state part is the change in the depth of the shell's Kohn–Sham level without a hole, and its final-state part is the rest, which is negative where the hole is better screened. Satellites, multiplets and vibrations are left out.", "method": "Plane-wave PAW DFT in VASP 6.6.1, in r²SCAN, HSE06 and PBEsol, all on that one structure, with a cutoff of 450 eV, real-space projectors, Gaussian smearing of 0.05 eV, the Γ point, and the Coulomb kernel cut off across the vacuum. The PAW files are O, Si_GW, H, F, Hf_sv_GW, C and N_GW. Each energy is the difference of two self-consistent total energies, with and without the hole (ΔSCF). The hole is spherical and has no spin, and the rest of the core is frozen. The runs have no spin. The electron leaves the slab. Our own classical correction turns the thin slab, with a hole in every cell, into a thick solid with one hole. It treats the hole as a charge in a layered dielectric (after Komsa and Pasquarello, Phys. Rev. Lett. 110, 095505, 2013), whose permittivity is the slab's own answer to a field in r²SCAN. With a hole the bands' fillings are held, with few or no empty bands, so VASP's warnings of too few bands and of their order are expected. The energy is minimised until a step gains under 3 meV, or for at most 16 steps (twice, if those still gain over 30), in PBEsol from the ground state's orbitals, and then in each other functional from the last one's. That aims at the state which grows out of the ground state, though where the hole pulls an empty level down, electrons can drift into it. Charges are Bader's, from critic2, and count the hole's own. They're only a rough guide to a shift, since a hole makes its atom's basin swell, and the border between two atoms of one element moves easily. So a species' gain of Bader electrons overstates what the hole draws from the slab, most of all where its atom is bonded to the surface. A bond here is a distance within about 0.4 Å of the sum of two covalent radii.", "scale": "The calculation gives only differences, so each functional is made to match one measured line of each element, which no shift depends on: Hf 4f7/2 at 14.2 eV from the Fermi level in hafnium (as given by the X-Ray Data Booklet), with HSE06 made to match r²SCAN on HfCl4 gas instead; N 1s at 405.52 eV in NH3 gas (as given by Jana and Herbert, 2023); C 1s at 290.84 eV in CH4 gas (as given by Wang and Chong, 2025); Si 2p3/2 at 107.1 eV in SiH4 gas (our estimate from the 107.3 eV that Ozaki et al., 2016 give for Si 2p, which we take for the doublet's centre); O 1s at 539.9 eV in H2O gas (as given by Ozaki et al., 2016). ", "known_errors": "Our lab check was on OH, water and small molecules on oxides, half of them on TiO₂. r²SCAN missed 14 measured shifts between two lines of one element in one sample by 0.30 eV on average, or 11% of their mean size (HSE06 by 0.31 eV and PBEsol by 0.29 eV), and by 1.1 at most, and had the right sign in 14 of the 14 of 0.2 eV or more. It missed 4 distances between lines of unlike elements by 0.34 eV on average, or 0.16% (HSE06 by 0.26 eV and PBEsol by 0.53 eV), and by 0.5 at most. That met our own marks. It had no case like this one, with such a species on this sort of substrate, so these values' errors may be larger. A transition metal's own line in a compound is less sure: r²SCAN missed 6 measured shifts of Ti, Cr, Fe and Co between gases by 0.45 eV on average, or 18% (HSE06 by 0.30 eV). The scale of Hf is set in a metallic crystal, and carries over to other materials less well. On such scales r²SCAN's binding energies of gases were off from measurements by -0.1 to +0.1 eV for Sn, -1.2 to -0.3 eV for Ti, -1.1 to -0.3 eV for Cr, +0.3 to +0.4 eV for Fe and +0.2 to +0.9 eV for Co (at most 0.3%), and no other element was tested. A distance between such a line and another element's has that error too, and shifts between like compounds should be surer. On the molecules by which we chose the PAW files, r²SCAN's shifts differed on average from those of all-electron PySCF, whose whole core relaxes, by 0.04 eV for Hf (2%; 3 molecules; 0.25 eV in the final-state part alone), 0.04 eV for N (1%; 8 molecules; 0.02 eV in the final-state part alone), 0.05 eV for C (1%; 10 molecules; 0.03 eV in the final-state part alone), 0.18 eV for Si (7%; 6 molecules; 0.11 eV in the final-state part alone) and 0.03 eV for O (2%; 8 molecules; 0.05 eV in the final-state part alone). In tests on a few insulators and semiconductors, a line moved by 0.03 eV on average and 0.16 at most with the holes twice as far apart, at the same coverage (21 holes, in PBEsol); by 0.03 eV on average and 0.10 at most with a thicker slab (9 holes, in PBEsol); by 0.01 eV on average and 0.08 at most with a finer k-mesh (15 holes, in PBEsol); by 0.03 eV on average and 0.13 at most with a cutoff of 600 eV and exact projectors (9 holes, in r²SCAN). Between our thin slabs of one compound, the distance of the substrate's own lines from each other varies by up to about 0.4 eV (0.7 in SrTiO₃). No shift of a surface species from a free molecule was checked against measurements, and such a one also has the error of the face's vacuum level. The lines are for this coverage, and include the field of the species in the other cells. In three PBEsol tests outside metals, a quarter of the coverage moved a line by 0.14 to 0.37 eV, or 14 to 27% of the species' change to the vacuum level. A line also depends on its structure: bonds 0.02 Å shorter moved one molecule's Hf 4f by 0.22 eV.", "substrate": {"about": "Its own lines are of a hole on one atom near the clean slab's middle, which is only 5 Å under its outermost atoms, moved by their initial-state shifts to the mean of that element's atoms there.", "binding_energy_eV": {"Si 2p3/2": {"r²SCAN": 109.51, "HSE06": 109.57, "PBEsol": 109.25}, "O 1s": {"r²SCAN": 538.8, "HSE06": 538.8, "PBEsol": 538.77}}, "standard_deviation_of_those_atoms'_levels_in_r²SCAN_eV": {"Si": 0.17, "O": 0.17}, "electronic_permittivity_in_the_slab's_middle_in_r²SCAN": 2.3, "change_of_the_vacuum_level_from_the_clean_face's_in_r²SCAN_eV": -1.01}, "lines": [{"line": "Hf 4f7/2", "atom": "Hf1", "which_is": "Hf in Hf(NEtMe)4, bonded to 4 N, and to O of the surface", "atoms_like_it_with_itself": 1, "bond_lengths_ang": {"N": [2.01, 2.04, 2.05, 2.33], "surface O": [2.26]}, "height_over_the_clean_face's_outermost_heavy_atom_ang": 1.7, "binding_energy_eV": {"r²SCAN": 21.23, "HSE06": 21.25, "PBEsol": 20.9}, "shifts": [{"from": "free Hf(NEtMe)4's Hf bonded to 4 N", "eV": {"r²SCAN": 1.09, "HSE06": 1.12, "PBEsol": 1.04}, "initial-state_part_in_r²SCAN_eV": 1.63, "final-state_part_in_r²SCAN_eV": -0.54}], "in_r²SCAN": {"bader_charge_without_and_with_the_hole_e": [2.37, 2.37], "species'_gain_of_bader_electrons_with_the_hole": 0.12, "correction_for_the_hole's_images_already_included_eV": 2.57}}, {"line": "N 1s", "atom": "N2", "which_is": "N in Hf(NEtMe)4, bonded to 2 C and Hf, and to Si of the surface", "atoms_like_it_with_itself": 1, "bond_lengths_ang": {"C": [1.49, 1.49], "Hf": [2.33], "surface Si": [1.88]}, "height_over_the_clean_face's_outermost_heavy_atom_ang": 0.6, "binding_energy_eV": {"r²SCAN": 404.76, "HSE06": 404.89, "PBEsol": 404.88}, "shifts": [{"from": "free Hf(NEtMe)4's N bonded to 2 C and Hf", "eV": {"r²SCAN": 1.98, "HSE06": 2.05, "PBEsol": 1.92}, "initial-state_part_in_r²SCAN_eV": 2.44, "final-state_part_in_r²SCAN_eV": -0.46}], "in_r²SCAN": {"bader_charge_without_and_with_the_hole_e": [-1.45, -1.29], "species'_gain_of_bader_electrons_with_the_hole": 0.15, "correction_for_the_hole's_images_already_included_eV": 2.48}}, {"line": "C 1s", "atom": "C3", "which_is": "C in Hf(NEtMe)4, bonded to 3 H and N", "atoms_like_it_with_itself": 3, "bond_lengths_ang": {"H": [1.09, 1.1, 1.1], "N": [1.45]}, "height_over_the_clean_face's_outermost_heavy_atom_ang": 4.1, "binding_energy_eV": {"r²SCAN": 291.31, "HSE06": 291.35, "PBEsol": 291.27}, "shifts": [{"from": "free Hf(NEtMe)4's C bonded to 3 H and N (the mean of 4 such atoms, at 290.79 eV in r²SCAN, which lie from 290.73 to 290.92)", "eV": {"r²SCAN": 0.52, "HSE06": 0.54, "PBEsol": 0.5}, "initial-state_part_in_r²SCAN_eV": 1.04, "final-state_part_in_r²SCAN_eV": -0.52}], "in_r²SCAN": {"bader_charge_without_and_with_the_hole_e": [0.39], "species'_gain_of_bader_electrons_with_the_hole": 0.08, "range_of_the_like_atoms'_initial-state_shifts_from_this_one_eV": [-0.18, 0.01], "correction_for_the_hole's_images_already_included_eV": 2.69}}, {"line": "C 1s", "atom": "C4", "which_is": "C in Hf(NEtMe)4, bonded to 3 H and N", "atoms_like_it_with_itself": 1, "bond_lengths_ang": {"H": [1.09, 1.09, 1.09], "N": [1.49]}, "height_over_the_clean_face's_outermost_heavy_atom_ang": 0.6, "binding_energy_eV": {"r²SCAN": 291.53, "HSE06": 291.59, "PBEsol": 291.45}, "shifts": [{"from": "free Hf(NEtMe)4's C bonded to 3 H and N (the mean of 4 such atoms, at 290.79 eV in r²SCAN, which lie from 290.73 to 290.92)", "eV": {"HSE06": 0.78, "PBEsol": 0.68}, "initial-state_part_in_r²SCAN_eV": 1.43, "final-state_part_in_r²SCAN_eV": -0.68}], "in_r²SCAN": {"bader_charge_without_and_with_the_hole_e": [0.24, -0.82], "species'_gain_of_bader_electrons_with_the_hole": 0.09, "correction_for_the_hole's_images_already_included_eV": 2.48}}, {"line": "N 1s", "atom": "N5", "which_is": "N in Hf(NEtMe)4, bonded to 2 C and Hf", "atoms_like_it_with_itself": 3, "bond_lengths_ang": {"C": [1.45, 1.45], "Hf": [2.04]}, "height_over_the_clean_face's_outermost_heavy_atom_ang": 1.9, "binding_energy_eV": {"r²SCAN": 403.35, "HSE06": 403.4, "PBEsol": 403.51}, "shifts": [{"from": "free Hf(NEtMe)4's N bonded to 2 C and Hf", "eV": {"r²SCAN": 0.61, "HSE06": 0.6, "PBEsol": 0.58}, "initial-state_part_in_r²SCAN_eV": 1.16, "final-state_part_in_r²SCAN_eV": -0.55}], "in_r²SCAN": {"bader_charge_without_and_with_the_hole_e": [-1.3, -1.2], "species'_gain_of_bader_electrons_with_the_hole": 0.08, "range_of_the_like_atoms'_initial-state_shifts_from_this_one_eV": [-0.11, 0.13], "correction_for_the_hole's_images_already_included_eV": 2.56}}, {"line": "C 1s", "atom": "C6", "which_is": "C in Hf(NEtMe)4, bonded to 2 H, N and C", "atoms_like_it_with_itself": 4, "bond_lengths_ang": {"H": [1.09, 1.1], "N": [1.46], "C": [1.53]}, "height_over_the_clean_face's_outermost_heavy_atom_ang": 4.4, "binding_energy_eV": {"r²SCAN": 291.3, "HSE06": 291.35, "PBEsol": 291.3}, "shifts": [{"from": "free Hf(NEtMe)4's C bonded to 2 H, N and C", "eV": {"r²SCAN": 0.49, "HSE06": 0.49, "PBEsol": 0.47}, "initial-state_part_in_r²SCAN_eV": 1.02, "final-state_part_in_r²SCAN_eV": -0.53}], "in_r²SCAN": {"bader_charge_without_and_with_the_hole_e": [0.46, -0.7], "species'_gain_of_bader_electrons_with_the_hole": 0.08, "range_of_the_like_atoms'_initial-state_shifts_from_this_one_eV": [-0.05, 0.36], "correction_for_the_hole's_images_already_included_eV": 2.72}}, {"line": "C 1s", "atom": "C7", "which_is": "C in Hf(NEtMe)4, bonded to 3 H and C", "atoms_like_it_with_itself": 4, "bond_lengths_ang": {"H": [1.09, 1.09, 1.09], "C": [1.53]}, "height_over_the_clean_face's_outermost_heavy_atom_ang": 5.4, "binding_energy_eV": {"r²SCAN": 290.56, "HSE06": 290.58, "PBEsol": 290.56}, "shifts": [{"from": "free Hf(NEtMe)4's C bonded to 3 H and C", "eV": {"r²SCAN": 0.46, "HSE06": 0.47, "PBEsol": 0.45}, "initial-state_part_in_r²SCAN_eV": 0.98, "final-state_part_in_r²SCAN_eV": -0.52}], "in_r²SCAN": {"bader_charge_without_and_with_the_hole_e": [-0.03, -1.07], "species'_gain_of_bader_electrons_with_the_hole": 0.07, "range_of_the_like_atoms'_initial-state_shifts_from_this_one_eV": [-0.06, 0.41], "correction_for_the_hole's_images_already_included_eV": 2.8}}, {"line": "Si 2p3/2", "atom": "Si8", "which_is": "surface Si bonded to 4 O, and to N of the species", "atoms_like_it_with_itself": 1, "bond_lengths_ang": {"O": [1.66, 1.67, 1.72, 1.81], "species N": [1.88]}, "height_over_the_clean_face's_outermost_heavy_atom_ang": -1.2, "binding_energy_eV": {"r²SCAN": 109.04, "HSE06": 109.13, "PBEsol": 108.77}, "shifts": [{"from": "the substrate's own line", "eV": {"r²SCAN": -0.46, "HSE06": -0.44, "PBEsol": -0.48}, "initial-state_part_in_r²SCAN_eV": 0.07, "final-state_part_in_r²SCAN_eV": -0.53}], "in_r²SCAN": {"bader_charge_without_and_with_the_hole_e": [3.21, 3.25], "correction_for_the_hole's_images_already_included_eV": 2.4}}, {"line": "O 1s", "atom": "O9", "which_is": "surface O bonded to 2 Si, and to Hf of the species", "atoms_like_it_with_itself": 1, "bond_lengths_ang": {"Si": [1.61, 1.81], "species Hf": [2.26]}, "height_over_the_clean_face's_outermost_heavy_atom_ang": -0.5, "binding_energy_eV": {"r²SCAN": 538.09, "HSE06": 538.1, "PBEsol": 538.07}, "shifts": [{"from": "the substrate's own line", "eV": {"r²SCAN": -0.72, "HSE06": -0.7, "PBEsol": -0.7}, "initial-state_part_in_r²SCAN_eV": -0.17, "final-state_part_in_r²SCAN_eV": -0.55}], "in_r²SCAN": {"bader_charge_without_and_with_the_hole_e": [-1.59, -0.93], "correction_for_the_hole's_images_already_included_eV": 2.44}}], "agreement_of_the_functionals": {"shifts_whose_sign_they_agree_on": 9, "shifts_whose_sign_they_disagree_on": 0, "their_mean_span": "0.05 eV, or 7% of the shifts' mean size"}, "clean_face's_top_atoms'_binding_energies_in_r²SCAN_eV": ["Si bonded to F and 3 O, 1.6 Å deep: 109.78", "O bonded to 2 Si, 2.7 Å deep: 538.83", "Si bonded to 2 F and 2 O, 1.5 Å deep: 110.30", "Si bonded to 4 O, 2.1 Å deep: 109.64"], "structure": {"about": "In Å, with z along the outward normal. The atoms with lines are numbered, and the rest of the species and the slab's nearest atoms follow.", "cell_ang": [[12.048, 0.0, 0.0], [-0.184, 12.041, 0.0], [0.0, 0.0, 27.0]], "atoms": ["Hf1 0.00 0.00 0.00", "N2 1.56 1.31 -1.12", "C3 0.76 1.73 2.44", "C4 0.99 2.69 -1.07", "N5 -0.29 -2.00 0.24", "C6 1.38 -0.56 2.75", "C7 0.38 -1.18 3.72", "Si8 1.47 0.77 -2.92", "O9 0.25 -0.37 -2.22", "C -2.74 2.84 1.48", "C -2.48 1.35 1.28", "N -1.73 1.03 0.07", "C -2.40 1.47 -1.14", "H -1.81 3.41 1.42", "H -3.43 3.24 0.73", "H -3.18 3.01 2.46", "H -3.45 0.82 1.25", "H -1.93 0.95 2.14", "H -1.86 1.17 -2.03", "H -3.42 1.05 -1.21", "H -2.50 2.56 -1.18", "N 0.78 0.41 1.85", "H -0.39 -1.71 3.16", "H -0.11 -0.41 4.32", "H 0.87 -1.87 4.40", "H 2.21 -0.09 3.30", "H 1.84 -1.37 2.16", "H 0.27 1.73 3.43", "H 0.20 2.44 1.82", "H 1.77 2.15 2.59", "C -2.71 -2.13 0.74", "C -1.42 -2.88 0.52", "C 0.94 -2.77 0.13", "H -2.96 -1.48 -0.10", "H -2.65 -1.49 1.63", "H -3.54 -2.83 0.88", "H -1.19 -3.49 1.40", "H -1.54 -3.59 -0.32", "H 1.77 -2.15 -0.23", "H 0.84 -3.60 -0.57", "H 1.24 -3.18 1.11", "C 3.67 0.08 -0.58", "C 2.92 1.39 -0.53", "H 4.68 0.22 -0.21", "H 3.75 -0.31 -1.60", "H 3.20 -0.68 0.04", "H 3.49 2.17 -1.04", "H 2.79 1.70 0.51", "H -0.04 2.71 -1.43", "H 1.58 3.38 -1.67", "H 0.99 3.05 -0.04", "Si -0.48 -1.53 -3.08", "O 2.67 1.86 -3.28", "O 0.31 1.54 -3.83", "O 2.21 -0.58 -3.68", "F -0.13 -2.97 -2.54", "O 5.04 2.92 -2.86", "O -2.06 -1.25 -2.92", "F 7.63 2.78 -2.89", "O 0.03 -1.53 -4.62", "F -0.66 5.30 -1.96", "F -4.48 -2.02 -2.36", "O -1.27 3.65 -3.85", "Si 3.88 2.59 -3.95", "Si 1.64 -1.51 -4.90", "F -2.68 -3.67 -3.17", "Si -0.17 2.80 -4.72", "Si -3.27 -2.21 -3.33", "Si -1.52 5.14 -3.28", "F -4.65 7.19 -1.69", "O -3.04 5.48 -2.87", "O 3.46 4.05 -4.57"]}, "run_times": ["the ground state of a slab in VASP, in PBEsol and then r²SCAN and then HSE06, with its answer to a field (144 atoms): 2,074 s on 16 vCPUs (Intel Xeon).", "a core hole of a slab in VASP, in PBEsol and then r²SCAN and then HSE06, 9 runs (144 atoms): 739 to 1,317 s each on 16 vCPUs (AMD EPYC, Intel Xeon)."]}